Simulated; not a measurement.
{"formula": "TlNpO4", "space_group": "C2/c", "property": "band gap", "method": {"name": "HSE06, without phonons or spin–orbit coupling, but for the values that name the coupling", "program": "dft", "known_error": "In our three tests on gaps that end in an empty f level, HSE06 without spin–orbit coupling lay 0 to 1.1 eV above the measured optical gap."}, "notes": ["HSE06's band edges were sought on its k-mesh, at points where the ground state's bands lie at or near their edges, and where its own levels pointed to a narrower gap. So a place that symmetry doesn't fix is usually taken from those bands, and is only rough.", "The change that spin–orbit coupling makes to the gap is from HSE06 made self-consistent with it.", "Coordinates of k are in the reciprocal axes of the conventional cell."], "structure": {"cell": {"a": 13.002, "b": 5.433, "c": 6.027, "beta": 106.32}, "sites": [["Tl", "4e", 0, 0.2175, 0.25], ["Np", "4c", 0.25, 0.25, 0], ["O", "8f", 0.115, 0.3839, 0.9314], ["O", "8f", 0.2013, -0.0152, 0.1647]], "relaxed_in": "r²SCAN", "starting_structure": "a calculated one from the Alexandria database"}, "values": {"band_gap_eV": 3.02, "gap_type": "indirect", "valence_top_at": "near k = (0, 0.33, 0)", "conduction_bottom_at": "zone-boundary point k = (1, 0, 0)", "least_direct_gap_eV": 3.07, "least_direct_gap_at": "near k = (0, 0.33, 0)", "band_gap_with_spin_orbit_eV": 2.62, "least_direct_gap_with_spin_orbit_eV": 2.72}, "ground_state": {"method": "r²SCAN", "program": "dft", "energy_above_hull_meV_per_atom": 40, "band_gap_eV": 1.51, "band_gap_with_spin_orbit_eV": 1.23, "magnetic_order": "none"}, "run_times": {"this_property": ["HSE06 single point with band energies, 2 runs (12 atoms): 33 s (3×3×3 k-mesh, bands at 3 k-points) and 2.4 min (48 k-points, bands at 7 k-points) on 16 vCPUs (AMD EPYC).", "HSE06+SOC single point with band energies (12 atoms, 3×3×3 k-mesh, bands at 3 k-points): 7.2 min on 16 vCPUs (Intel Xeon).", "Together these used 2.7 vCPU-hours."]}}